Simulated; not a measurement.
{"formula": "Sc2NiRh", "space_group": "P4/mmm", "property": "electric field gradients and quadrupole couplings", "method": {"name": "r²SCAN", "program": "our DFT code", "known_error": "In our tests on 74 crystals, 83 quadrupole couplings of various elements lay typically 10% from the measured ones, and within 25% four times in five, though small ones can be far off."}, "notes": ["The gradients are for atoms at rest. Vzz is the tensor's principal value of largest size. A coupling is the size of eQVzz/h, for the isotope's tabulated quadrupole moment Q (Stone, IAEA, INDC(NDS)-0833, 2021).", "The gradient at Ni is less sure than the known error says. In our repeats of gradients over 0.3 × 10²¹ V/m² that passed our other checks, our DFT code's and VASP's sizes differed by over a quarter at 17 of 48 sites of Ni and 12 of 44 of Ir, against 4% of all others."], "caution": "Some of these results are doubtful; see the notes after them.", "structure": {"cell": {"a": 4.519, "c": 3.163}, "sites": [["Sc", "2e", 0, 0.5, 0.5], ["Ni", "1a", 0, 0, 0], ["Rh", "1c", 0.5, 0.5, 0]], "relaxed_in": "r²SCAN", "starting_structure": "a calculated one from the Alexandria database"}, "values": {"sites": {"Sc": {"Vzz_1e21_V_per_m2": -1.3, "asymmetry": 0.43, "Vzz_axis": "at right angles to c", "isotope": "45Sc", "quadrupole_coupling_size_MHz": 6.9, "highest_NQR_line_MHz": 1.45}, "Ni": {"Vzz_1e21_V_per_m2": -0.07, "asymmetry": 0.0, "isotope": "61Ni", "quadrupole_coupling_size_MHz": 0.262, "highest_NQR_line_MHz": 0.131}, "Rh": {"Vzz_1e21_V_per_m2": -2.07, "asymmetry": 0.0}}}, "ground_state": {"method": "r²SCAN", "program": "our DFT code", "energy_above_hull_meV_per_atom": 19, "magnetic_order": "none"}, "notes_on_the_results": {"notes": ["At Ni and Rh, a coarser mesh of k-points may change the gradient by up to a quarter, or by 0.04 × 10²¹ V/m² where it is small."]}, "run_times": {"this_property": ["Our DFT code, r²SCAN single point with electric field gradients (4 atoms, 15,876 k-points): 23 s on 16 vCPUs (Intel Xeon).", "Our DFT code, r²SCAN single point with electric field gradients (4 atoms, 5,832 k-points): 38 s on 4 vCPUs (Intel Xeon).", "Together these used 8.7 vCPU-minutes."]}}